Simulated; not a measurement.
{"series": "Knocking atoms off Si₀.₅Ge₀.₅(100)-(2×1), with one H on each dimer atom, then modified (added HF: 6 in the cell, or 4.9 per nm²), along the normal", "what_changes": "the kicked atoms", "about": "These values are gathered from the members' own records, and the series may have further members that aren't given here. A pair of members is compared in the methods that have both. The methods disagree on it if two put it in opposite orders, each by more than any stated margin, and it's otherwise too close to tell if one is within that margin. Signs are counted likewise. A percentage is null where the mean size is within the margin. Agreement between methods doesn't show that they're right.", "quantities": [{"quantity": "the least kick that takes it off, in eV", "methods_and_checks": ["Molecular dynamics in r²SCAN in VASP, on few k-points, with each threshold found to within 3%. Where surfaces are compared, each has one site, chosen for its few bonds to the host, and beside a foreign atom if any is. It needn't be the easiest site. A group's atoms all get the same velocity, and the threshold for a recoil of just one of them could be quite different. A sample was searched again in other functionals. Three thresholds in r²SCAN were checked against electron-beam damage. A threshold's largest part is the energy to free an atom, which was checked by 24 elements' cohesive energies, without zero-point or spin–orbit terms. In r²SCAN those are a mean of 0.36 eV (6%) off, and the differences between elements 0.51 eV (25%), of which 94% have the right sign. The three thresholds meet the marks that were set beforehand, and those differences miss theirs, of 20%. Neither check has a surface of this sort, so it's unchecked."], "members": [{"member": "F from atom 66, with 1 bond to Si", "r²SCAN": 7.72}, {"member": "Ge from atom 65, with 4 bonds to H and Si", "note": "GeH₂SiF₃ leaves. Its own record lists doubts.", "r²SCAN": 4.21}, {"member": "GeH₂SiF₃ from atom 65, with 1 bond to Si", "note": "After a weaker kick it comes back while moving fast sideways, and might then bounce off. Its own record lists doubts.", "r²SCAN": 4.44}, {"member": "H from atom 67, with 1 bond to Ge", "r²SCAN": 3.77}, {"member": "SiF₃ from atom 61, with 1 bond to Ge", "note": "SiF₃(GeH₂) leaves. After a weaker kick it comes back while moving fast sideways, and might then bounce off. Its own record lists doubts.", "r²SCAN": 4.67}]}, {"quantity": "the frozen removal energy, in eV", "methods_and_checks": ["In VASP, on few k-points. The energy to take the kicked atoms far away with every atom frozen, theirs and the slab's, as single points on the r²SCAN structure. The slab and the free atoms are each neutral, and each the lowest that a few starting spins led to. The other methods start from r²SCAN's electronic states, and only rVV10 has long-range dispersion. Nothing relaxes, so it's more than a desorption energy. It can't be measured."], "members": [{"member": "F from atom 66, with 1 bond to Si", "r²SCAN": 6.74, "r²SCAN+rVV10": 6.77, "PBEsol": 7.05, "RPBE": 6.42, "HSE06": 6.61}, {"member": "Ge from atom 65, with 4 bonds to H and Si", "note": "Its own record lists doubts.", "r²SCAN": 10.68, "r²SCAN+rVV10": 10.78, "PBEsol": 10.94, "RPBE": 9.97, "HSE06": 10.77}, {"member": "GeH₂SiF₃ from atom 65, with 1 bond to Si", "note": "Its own record lists doubts.", "r²SCAN": 2.81, "r²SCAN+rVV10": 3.1, "PBEsol": 2.89, "RPBE": 2.28, "HSE06": 2.74}, {"member": "H from atom 67, with 1 bond to Ge", "r²SCAN": 3.42, "r²SCAN+rVV10": 3.43, "PBEsol": 3.45, "RPBE": 3.24, "HSE06": 3.4}, {"member": "SiF₃ from atom 61, with 1 bond to Ge", "note": "Its own record lists doubts.", "r²SCAN": 3.21, "r²SCAN+rVV10": 3.39, "PBEsol": 3.3, "RPBE": 2.78, "HSE06": 3.19}], "agreement": {"margin": 0.1, "all methods": {"on_each_member's_sign": {"agree": 5, "disagree": 0}, "on_each_pair's_order": {"agree": 9, "disagree": 0, "too_close_to_tell": 1}}, "r²SCAN+rVV10 against r²SCAN": {"on_each_member's_sign": {"agree": 5, "disagree": 0}, "on_each_pair's_order": {"agree": 9, "disagree": 0, "too_close_to_tell": 1}, "mean_difference": 0.122, "mean_absolute_difference_as_percent_of_the_mean_size": 2.3, "mean_absolute_difference_in_changes_between_members_as_percent_of_their_mean_size": 3.7}, "PBEsol against r²SCAN": {"on_each_member's_sign": {"agree": 5, "disagree": 0}, "on_each_pair's_order": {"agree": 10, "disagree": 0}, "mean_difference": 0.154, "mean_absolute_difference_as_percent_of_the_mean_size": 2.9, "mean_absolute_difference_in_changes_between_members_as_percent_of_their_mean_size": 3.8}, "RPBE against r²SCAN": {"on_each_member's_sign": {"agree": 5, "disagree": 0}, "on_each_pair's_order": {"agree": 10, "disagree": 0}, "mean_difference": -0.434, "mean_absolute_difference_as_percent_of_the_mean_size": 8.1, "mean_absolute_difference_in_changes_between_members_as_percent_of_their_mean_size": 6.6}, "HSE06 against r²SCAN": {"on_each_member's_sign": {"agree": 5, "disagree": 0}, "on_each_pair's_order": {"agree": 10, "disagree": 0}, "mean_difference": -0.03, "mean_absolute_difference_as_percent_of_the_mean_size": 1.2, "mean_absolute_difference_in_changes_between_members_as_percent_of_their_mean_size": 2.5}}}]}